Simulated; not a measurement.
{"formula": "SrRh6Se8", "space_group": "R-3", "property": "orbital make-up of the electronic states", "method": {"name": "r²SCAN, with Löwdin's projections of the states", "program": "our DFT code", "known_error": "In our tests on 61 crystals, our DFT code and VASP agreed within 0.05 eV on a centre and 1 point on a share nine times in ten, but another choice of orbitals often changes a share by 10 to 60% of itself, and typically moves a centre by 0.1 eV, or by 0.3 for an early metal's d and 0.7 for a metal's p."}, "notes": ["Our DFT code projects the states on free atoms' orbitals, made orthogonal by Löwdin's method, and our own script averages over energy, so counts and shares are approximate.", "A shell's centre is the mean energy of the middle 80% of its filled states, over all its element's atoms, and its marks are the means around their 10% and 90% points. Its count includes its share of the bonds, so a formally empty shell has one too.", "Energies are from the Fermi level, and states are counted down to −12 eV, or −17 for Se 4p. A shell may have gaps between its marks, so its centre is a mean and needn't be a level. Weight in a distant band can pull a mark far out, and the centre too.", "Densities of states are of both spins, and are converged to about 5%, except beside narrow peaks and in dips. Those at the Fermi level are averaged over about 0.1 eV, so beside a steep edge they take in its tail.", "The rest of the states lies in shells that aren't named, such as most elements' outer s, or in no orbital, as between the atoms. Most metals' empty p shells aren't projected on, so their neighbours' counts and shares take in part of that weight.", "The empty d shell of Sr is projected on for the shares, and not for the counts.", "The d shell of Sr is wide enough to take in part of the neighbours' states, so its weight at the Fermi level can be too high.", "These states are calculated without spin–orbit coupling, which would split Se 4p."], "structure": {"cell": {"a": 9.468, "c": 11.831}, "sites": [["Sr", "3a", 0, 0, 0], ["Rh", "18f", 0.0197, 0.199, 0.3879], ["Se", "6c", 0, 0, 0.2515], ["Se", "18f", 0.0129, 0.388, 0.2467]], "relaxed_in": "r²SCAN", "starting_structure": "a calculated one from the Alexandria database"}, "values": {"filled_shells": {"Rh 4d": {"electrons_per_atom": 8.1, "centre_eV": -2.74, "lower_mark_eV": -5.3, "upper_mark_eV": -0.8}, "Se 4p": {"electrons_per_atom": 4.4, "centre_eV": -4.16, "lower_mark_eV": -6.1, "upper_mark_eV": -1.1}}, "states_at_the_fermi_level_per_eV_per_atom": 0.45, "mean_states_per_eV_per_atom_in_ranges_from_the_fermi_level": {"−1.5 to 0 eV": 0.81, "−0.3 to 0 eV": 0.44, "0 to 0.3 eV": 0.45, "0 to 1.5 eV": 0.48}, "shares_at_the_fermi_level_percent": {"Rh 4d": 58, "Se 4p": 35, "Sr 4d": 1, "the rest": 6}, "states_at_the_fermi_level_per_eV_per_atom_of_its_element": {"Sr 4d": 0.094, "Rh 4d": 0.65, "Se 4p": 0.29}}, "ground_state": {"method": "r²SCAN", "program": "our DFT code", "energy_above_hull_meV_per_atom": 103, "magnetic_order": "none"}, "notes_on_the_results": {"notes": ["Within 1.5 eV of the Fermi level the density of states, per eV and atom and averaged over about 0.1 eV, is highest (1.32) at −1.10 eV. Within 1.5 eV of the Fermi level it is lowest (0.16) at −0.30 eV."]}, "run_times": {"this_property": ["Our DFT code, r²SCAN single point with density of states, 2 runs (15 atoms, 6×6×6 k-mesh, 10×10×10 k-mesh for the density of states): 37 to 63 s each on 16 vCPUs.", "Of these, the runs added for the analysis of the shells (methods run: r²SCAN) used 9.9 vCPU-minutes.", "Of these, the runs added for the analysis of the Fermi level (methods run: r²SCAN) used 17 vCPU-minutes.", "A calculation may also rest on runs that weren't added for it."]}}